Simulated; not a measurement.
{"formula": "K4PuO4", "space_group": "P-1", "property": "relaxed structure and formation energy", "method": {"name": "r²SCAN+rVV10", "program": "dft", "known_error": "On compounds of Pa to Cm in our tests, with or without rVV10, it missed over 50 measured formation enthalpies by 0.07 to 0.08 eV per atom and 147 volumes by 2.2% on average."}, "notes": ["A learned potential took the relaxation's first steps, and DFT finished it. No distortion of lower symmetry was looked for, except any that an order of spins or orbitals brings, so the crystal may be unstable against one.", "The hull is built from a list of measured and predicted phases of these elements, in the same method. Most of those were relaxed by a learned potential and then loosely by DFT, which in a few left the potential's cell as it was.", "In our tests the cohesive energies of Th to Cm missed by up to 1 eV per atom.", "The density takes Pu's mass number as 244.", "A label such as K1 counts that element's sites, in the structure's order.", "The formation energy is relative to bcc K, distorted δ-Pu (not its usual form, antiferromagnetic in r²SCAN+rVV10, unlike the real metal) and O₂ molecules.", "Our list of phases has no other structure of this formula, so none was compared.", "A partly filled 5f shell has several states in r²SCAN, and a calculation can end in one that is up to 0.1 eV per atom above the lowest, with another gap and another ranking of the magnetic orders. An order of the 5f electrons can distort a crystal far more here than it really does: in our tests it strained a cubic one by 3.5%.", "The moments on plutonium are the spins alone, without the orbital moment, which opposes the spin and is usually as large or larger. The real moments on plutonium, and their order, may be quite different, or they may vanish.", "Plutonium has no stable isotope, so this crystal is radioactive.", "Its gap is called direct or indirect in the zone of the magnetic cell, which is twice as large as the crystal's primitive cell and folds its bands. r²SCAN puts the filled 5f levels of plutonium too high and the empty ones too low, so the real gap may be much wider than r²SCAN's, as it was by 1.5 to 2 eV in our tests of three dioxides.", "r²SCAN+rVV10 can choose the wrong magnetic order, or give one to a crystal that really has none."], "caution": "Some of these results are doubtful; see the notes after them.", "values": {"formation_energy_eV_per_atom": -2.108, "energy_above_hull_meV_per_atom": 26, "cohesive_energy_eV_per_atom": 4.2, "band_gap_eV": 0.09, "gap_is_direct": false, "least_direct_gap_eV": 0.19, "density_g_per_cm3": 3.49, "volume_Å3_per_atom": 24.54, "magnetic_order": "antiferromagnetic", "kind_of_order_is_decided_in_this_method": true, "net_moment_μB_per_formula_unit": 0.0, "dimensions_of_bonding": 2, "is_polar": false, "nearest_neighbours_Å": {"Pu–O": 1.96, "K–O": 2.6}, "neighbours": {"K1": "3 O (2 at 2.60 and 1 at 2.71 Å) [KO₃, with angles of 69 and 86°]", "K2": "5 O (2 at 2.66, 1 at 2.77 and 2 at 2.80 Å)", "Pu": "6 O (2 at 1.96 and 4 at 2.30 Å, the nearest two 180° apart) [PuO₆ octahedron, uneven bonds, angles 79 to 101°]", "O1": "1 Pu at 1.96 Å and 4 K (2 at 2.60 and 2 at 2.66 Å)", "O2": "2 Pu at 2.30 Å (101° apart) and 4 K (1 at 2.71, 1 at 2.77 and 2 at 2.80 Å)"}, "shortest_distances_of_other_pairs_Å": {"K–K": 3.54, "Pu–Pu": 3.55, "K–Pu": 3.62}, "lowest_mixture_of_other_formulas": [{"formula": "K2PuO3", "space_group": "C2/c", "share_of_atoms": 0.667, "formation_energy_eV_per_atom": -2.594, "structure_is_by_analogy": true}, {"formula": "K2O", "space_group": "Fm-3m", "share_of_atoms": 0.333, "formation_energy_eV_per_atom": -1.214, "structure_is_from": "the Materials Project"}], "energy_above_that_mixture_meV_per_atom": 26}, "structure": {"cell": {"a": 3.553, "b": 6.442, "c": 10.474, "alpha": 101.45, "beta": 98.15, "gamma": 105.99}, "sites": [["K", "2i", 0.2798, 0.8275, 0.6794], ["K", "2i", 0.3601, 0.5937, 0.1511], ["Pu", "1a", 0, 0, 0], ["O", "2i", 0.0325, 0.9211, 0.172], ["O", "2i", 0.3525, 0.7647, 0.9285]], "relaxed_in": "r²SCAN+rVV10", "before_relaxation": {"source": "a calculated one from the Alexandria database", "space_group": "C2/m", "cell": {"a": 12.64, "b": 3.574, "c": 10.771, "beta": 109.98}, "sites": [["K", "4i", 0.2223, 0, 0.848], ["K", "4i", 0.424, 0, 0.6792], ["Pu", "2a", 0, 0, 0], ["O", "4i", 0.1271, 0, 0.1739], ["O", "4i", 0.42, 0, 0.0703]]}}, "notes_on_the_results": {"notes": ["The crystal's relaxation began in space group C2/m with 9 atoms in the primitive cell, and didn't keep that symmetry.", "Through its 6 O, Pu shares edges with 2 Pu. That count leaves out K.", "The strongest bonds, judged by their lengths, form layers, and the shortest contact between those is K–K at 4.78 Å.", "Against the structure on which the magnetic orders were first compared, the lowest one's relaxation strains the crystal by up to 18.5% and shifts atoms by up to 0.73 Å.", "Its bands and formation energy have no values with spin–orbit coupling, since the further runs for that didn't find the crystal's gap again, even without the coupling. In r²SCAN+rVV10 their gaps are 0.16 eV with it and 0.17 eV without it, on their own k-mesh."]}, "run_times": {"relaxation_and_ground_state": ["The learned potential PET-OMat, first guess at the structure, which DFT may not use (9 atoms): 6 s on 4 vCPUs (AMD EPYC).", "r²SCAN+rVV10 single point (9 atoms, 54 k-points, spin-polarised): 5.1 min on 4 vCPUs (Intel Xeon).", "r²SCAN+rVV10 single point, 33 runs: from 9 s (9 atoms, 225 k-points, light settings) to 15 min (36 atoms, 72 k-points, spin-polarised, light settings) on 16 vCPUs, summing to 97 min.", "r²SCAN+rVV10 single point, 4 runs (36 atoms, spin-polarised, light settings): from 5.2 min (60 k-points) to 14 min (72 k-points) on 32 vCPUs (Intel Xeon), summing to 39 min.", "r²SCAN+rVV10 relaxation, 9 runs (spin-polarised): from 57 s (9 atoms, 225 k-points, 4 steps) to 43 min (36 atoms, 48 k-points, 12 steps) on 16 vCPUs, summing to 1.7 h.", "r²SCAN+rVV10 relaxation, unconverged (18 atoms, 112 k-points, spin-polarised, 30 steps): 16 min on 16 vCPUs (AMD EPYC).", "r²SCAN+rVV10 single point with band energies, 3 runs (18 atoms, spin-polarised): from 2.7 min (32 k-points, bands at 11 k-points) to 4.0 min (216 k-points, bands at 215 k-points) on 16 vCPUs (Intel Xeon), summing to 10 min.", "r²SCAN+rVV10+SOC single point with band energies, 2 runs (18 atoms, 32 k-points): 7.5 min (bands at 11 k-points) and 47 min (with a search for the band edges over many further k-points) on 16 vCPUs (Intel Xeon).", "Together these used 96 vCPU-hours."]}}